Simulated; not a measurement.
{"formula": "AgAl3As2Te2", "space_group": "P-4m2", "property": "point defect", "of": {"defect": "Mg on Al's site", "site": ["Al", "2f", 0.5, 0.5, 0.2775]}, "method": {"name": "r²SCAN+rVV10 supercell at one k-point, searched from several starting structures in PBEsol, corrected for its size, and set against HSE06's band edges", "program": "VASP 6.6.1, with our DFT code for the band edges and the permittivity, and pydefect 0.10.1 for the correction", "known_error": "Twenty-four acceptors' levels were 0.26 eV from measured ones on average, and mostly too deep; formation energies were 0.5 eV off for Schottky and Frenkel pairs, nearly all in halides, and a like calculation of neutral oxygen vacancies was 0.8 eV off."}, "notes": ["Charges from +1 to −1 were calculated, in a supercell of 64 atoms whose images lie 11.7 Å apart. There, at one mean-value k-point, away from Γ, VASP relaxed nine defect structures with PBEsol, and then, with r²SCAN+rVV10, the best at each charge that the defect held. A relaxation stops, often at its first step in the second functional, once it is predicted to gain under 4 meV more in the first or 8 meV in the second, and that gain is counted. One that runs out of steps may have up to 50 meV left. The size correction (after Kumagai and Oba) uses a static permittivity of 9.8. Of two sites it is on the one that is lowest at a charge of −1, by 0.14 eV in PBEsol. Its other charges were started only there, and on another site its levels may differ.", "Only the nearest neighbours are listed, so longer bonds may be left out.", "The remaining notes are on the crystal's structure and ground state.", "r²SCAN+rVV10 puts Cu's and Ag's filled d levels too high, so such a compound's gap is typically 0.6 to 1.1 eV too narrow, and can close."], "caution": "Some of these results are doubtful; see the notes after them.", "values": {"host_band_gap_eV": 1.53, "stable_charges": [0, -1], "further_charges_may_be_stable": true, "transition_levels": [{"charges": "0/-1", "above_valence_band_eV": null, "below_conduction_band_eV": null}], "formation_energy_with_fermi_level_at_valence_band_top_eV": {"0": null, "-1": 0.96}, "formation_energy_with_fermi_level_in_mid_gap_eV": 0.19, "growth_for_these_energies": {"favours_the_defect": "most", "chemical_potentials_from_elements_at_0_K_eV": {"Mg": -1.89, "Al": -1.22}, "in_equilibrium_with": ["the phases into which the crystal would decompose, in its place", "elemental As", "solid AlAs from the Materials Project", "solid AgAlTe₂ from the Materials Project", "solid Ag₂Te from the Materials Project", "solid MgTe from the Materials Project"]}}, "structure": {"cell": {"a": 4.123, "c": 12.369}, "sites": [["Ag", "1a", 0, 0, 0], ["Al", "1d", 0, 0, 0.5], ["Al", "2f", 0.5, 0.5, 0.2775], ["As", "2g", 0, 0.5, 0.3886], ["Te", "2g", 0, 0.5, 0.8522]], "relaxed_in": "r²SCAN+rVV10", "starting_structure": "a calculated one, made by putting other elements into a structure from the Materials Project or the Crystallography Open Database and relaxing it with the learned potential PET-OMat"}, "ground_state": {"method": "r²SCAN+rVV10", "program": "our DFT code", "energy_above_hull_meV_per_atom": 32, "magnetic_order": "none"}, "notes_on_the_results": {"notes": ["Aligned by the mean electrostatic potential, HSE06's valence-band top lies 0.30 eV below r²SCAN+rVV10's, and its conduction-band bottom 0.13 eV above r²SCAN+rVV10's, whose gap is 1.10 eV with the supercell's settings. These values leave out spin–orbit coupling, which narrows the ground state's gap by 0.03 eV. Unless it is said below, a deep level stays put while those edges move, so its depth changes by that edge's shift.", "The level (0/−1) isn't settled: at a charge of 0, the search for a trapped hole found only one that has at most a quarter of its orbital on any one atom, and whose depth this method can't give. It isn't known whether the defect can turn positive.", "At a charge of −1, it has 2 As at 2.58 Å and 2 Te at 2.71 Å, where Al had 2 As at 2.48 Å and 2 Te at 2.61 Å.", "These energies put the crystal 32 meV per atom above its competing phases of other formulas, so it is taken as level with them, which narrows the chemical potentials' range or fixes them.", "These further numbers aren't settled. At a charge of 0 the search for a trapped hole found one that is bound by 0.25 eV, but only 13% of it lies on its leading atom. The distortion that traps the hole costs 0.07 eV, so that its light would peak at 1.22 eV.", "These numbers aren't settled, and are only for information. With the Fermi level at the valence-band top, the formation energy came out at 0.87 eV or less at a charge of 0. A bound isn't a run's energy, but that of the next charge with a weakly bound carrier added.", "With the Fermi level less than 0.57 eV below the conduction-band bottom its energy is below zero, so it would form until it had pushed the Fermi level back."]}, "run_times": {"this_property": ["Our DFT code, r²SCAN single point, 2 runs (8 atoms): 10 s (50 k-points) and 10 s (243 k-points) on 4 vCPUs.", "Our DFT code, r²SCAN single point with band energies, 2 runs (8 atoms, 50 k-points): 9 s (bands at 10 k-points) and 12 s (bands at 42 k-points) on 4 vCPUs (AMD EPYC).", "Our DFT code, HSE06 single point with band energies (8 atoms, 147 k-points, bands at 3 k-points): 1.8 min on 16 vCPUs (AMD EPYC).", "Our DFT code, r²SCAN single point with band energies (8 atoms, 147 k-points, bands at 4 k-points): 8 s on 4 vCPUs (AMD EPYC).", "Our DFT code, r²SCAN DFPT Γ-point phonons, permittivity and Born charges with their ground state (8 atoms, 128 k-points, 432-point k-mesh for the density and further k-points of its own for the field's response): 54 s on 16 vCPUs (AMD EPYC).", "pydefect, finite-size charge corrections, 13 runs: 2 to 3 s each on 4 vCPUs (AMD EPYC), summing to 31 s.", "Its runs, timed or not, include those on the perfect crystal, and any on an element, but not those behind its hull of competing phases."]}}